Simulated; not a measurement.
{"formula": "TiNiGe", "space_group": "Pnma", "property": "Seebeck coefficient against doping and temperature", "of": {"carriers": "electrons"}, "method": {"name": "Boltzmann equation at a constant relaxation time, on r²SCAN's bands with spin–orbit coupling", "program": "The DFT code and BoltzTraP2 26.3.1", "known_error": "In our tests on six undoped semimetals at 300 K, it had the wrong sign in four, and missed the measured coefficients by 9 to 177 μV/K. In later tests with the DFT code on ScAs and WSi₂, whose bands overlap by over 1 eV, it had the right signs, and missed their small coefficients by up to 7 μV/K. Our only test on a doped crystal whose bands overlap by over 0.1 eV in r²SCAN was Cu₃SbSe₄, which is really a semiconductor, and there it missed measured coefficients by up to 340 μV/K."}, "notes": ["BoltzTraP2 interpolated the bands from 692 k-points that symmetry leaves distinct, and misses further points near the edges by about 2 meV.", "Each mass is that of one parabolic band with as many electrons and the same conductivity or Seebeck coefficient. Those are of the electrons alone, and count the undoped crystal's own among them.", "The values without an axis are for grains of all orientations side by side.", "While one sign of carrier conducts, the coefficient depends on how the relaxation time changes with energy, and not on its length. The second set of values has scattering in proportion to the density of states, which in doped crystals missed measurements by more, nearly always falling short, and sometimes had the wrong sign. Among undoped semimetals it had the measured sign in CoSi, NbP, NbAs, TaAs and ScAs, but on r²SCAN's bands not in Fe₂VAl.", "Doping only moves the Fermi level in the static crystal's bands, which is crude at 10²¹ per cm³. Phonon drag and polarons are left out, and whether the crystal can be so doped or so heated isn't calculated.", "The remaining notes are on the crystal's structure and ground state.", "A real form can lie above another if it is made at high pressure or temperature. DFT can also misrank two forms, as r²SCAN puts rutile above anatase, and hcp Co above bcc."], "caution": "Some of these results are doubtful; see the notes after them.", "structure": {"cell": {"a": 6.231, "b": 3.723, "c": 7.092}, "sites": [["Ti", "4c", 0.0246, 0.25, 0.1874], ["Ni", "4c", 0.1374, 0.25, 0.56], ["Ge", "4c", 0.2575, 0.25, 0.8796]], "relaxed_in": "r²SCAN", "starting_structure": "a calculated one from the Materials Project"}, "values": {"net_doping_per_cm3": [1e+18, 1e+19, 1e+20, 1e+21], "seebeck_coefficient_microvolt_per_K": {"300 K": [-27, -28, -31, -47], "600 K": [-33, -34, -40, -76], "900 K": [-34, -35, -39, -68]}, "seebeck_coefficient_with_scattering_by_density_of_states_microvolt_per_K": {"300 K": [-24, -24, -20, 23], "600 K": [-25, -25, -22, 8], "900 K": [-23, -23, -21, -6]}, "seebeck_coefficient_by_axis_microvolt_per_K": {"a": {"300 K": [21, 21, 17, -74], "600 K": [-3, -3, -11, -88], "900 K": [-30, -31, -36, -78]}, "b": {"300 K": [-28, -28, -31, -35], "600 K": [-21, -22, -27, -53], "900 K": [-9, -9, -12, -37]}, "c": {"300 K": [-58, -58, -57, -53], "600 K": [-70, -71, -77, -100], "900 K": [-73, -74, -77, -101]}}, "conductivity_over_relaxation_time_1e18_per_ohm_m_s": {"300 K": [18, 18, 19, 32], "600 K": [23, 23, 23, 31], "900 K": [30, 30, 30, 34]}, "conductivity_over_relaxation_time_by_axis_1e18_per_ohm_m_s": {"a": {"300 K": [11, 11, 10, 12], "600 K": [13, 13, 13, 16], "900 K": [18, 18, 18, 20]}, "b": {"300 K": [28, 28, 30, 47], "600 K": [34, 34, 35, 43], "900 K": [42, 42, 42, 45]}, "c": {"300 K": [16, 17, 18, 36], "600 K": [22, 22, 23, 35], "900 K": [30, 30, 30, 37]}}, "undoped_seebeck_coefficient_microvolt_per_K": {"300 K": -27, "600 K": -33, "900 K": -34}, "undoped_seebeck_coefficient_with_scattering_by_density_of_states_microvolt_per_K": {"300 K": -24, "600 K": -25, "900 K": -23}, "undoped_seebeck_coefficient_by_axis_microvolt_per_K": {"a": {"300 K": 21, "600 K": -3, "900 K": -30}, "b": {"300 K": -28, "600 K": -21, "900 K": -8}, "c": {"300 K": -58, "600 K": -70, "900 K": -73}}, "undoped_conductivity_over_relaxation_time_1e18_per_ohm_m_s": {"300 K": 18, "600 K": 23, "900 K": 30}, "undoped_conductivity_over_relaxation_time_by_axis_1e18_per_ohm_m_s": {"a": {"300 K": 11, "600 K": 13, "900 K": 18}, "b": {"300 K": 28, "600 K": 34, "900 K": 42}, "c": {"300 K": 16, "600 K": 22, "900 K": 30}}, "undoped_carriers_of_each_sign_per_cm3": {"300 K": 1.9e+20, "600 K": 4.1e+20, "900 K": 8.5e+20}, "fermi_level_above_the_conduction_band_bottom_eV": {"300 K": [0.07, 0.07, 0.08, 0.18], "600 K": [0.07, 0.07, 0.08, 0.15], "900 K": [0.07, 0.07, 0.07, 0.12]}, "conductivity_mass_in_electron_masses": {"300 K": [0.49, 0.49, 0.53, 0.93], "600 K": [0.84, 0.84, 0.87, 1.2], "900 K": [1.4, 1.4, 1.4, 1.6]}, "seebeck_mass_in_electron_masses": {"300 K": [1.2, 1.2, 1.2, 1.9], "600 K": [1.8, 1.8, 1.8, 2.3], "900 K": [2.4, 2.4, 2.4, 2.6]}, "highest_power_factor_over_relaxation_time_1e10_W_per_m_K2_s": {"300 K": 6.9, "600 K": 18, "900 K": 16}, "doping_at_that_power_factor_per_cm3": {"300 K": 1e+21, "600 K": 1e+21, "900 K": 1e+21}, "seebeck_coefficient_at_that_power_factor_microvolt_per_K": {"300 K": -47, "600 K": -76, "900 K": -68}, "overlap_of_these_bands_eV": 0.19}, "ground_state": {"method": "r²SCAN", "program": "dft", "energy_above_hull_meV_per_atom": 48, "magnetic_order": "none"}, "notes_on_the_results": {"notes": ["The undoped crystal's own electrons and holes change the coefficient by 10 μV/K or more up to 10²⁰ per cm³ at 300 K, up to 10²¹ at 600 K and up to 10²¹ at 900 K, and the second set's often at heavier doping and lower temperature too. Those values hang on the overlap, and on giving electrons and holes the same relaxation time. HSE06 gives these bands no gap.", "The bands have an overlap of 0.19 eV, against an overlap of 0.22 eV without spin–orbit coupling. A narrow gap or an overlap can change much with the method, and these results with it.", "Within 0.3 eV of their bottom, the conduction bands have minima at a point near k = (0.4, 0, 0.43) (4 valleys), at a point near k = (0, 0, 0.38) (2 valleys, 0.01 eV higher), at the zone-boundary point k = (0.5, 0, 0.5) (one valley, 0.01 eV higher) and at a point near k = (0.18, 0.34, 0.37) (8 valleys, 0.22 eV higher). Here k is in the reciprocal axes of the conventional cell. Valleys with a barrier of under 15 meV between them count as one.", "If the real crystal has a gap, even HSE06 may leave it too narrow or closed, since the structure was relaxed without one, which can move the bonds that set it.", "The undoped values hang on the overlap, and the coefficient above all on the assumption that electrons and holes have the same relaxation time.", "The highest power factor is sought among the dopings of 10¹⁷ to 10²¹ per cm³ that give the coefficient the carriers' own sign, and leave the Fermi level within 0.5 eV of the overlap. At 300, 600 and 900 K it is still rising at one of those limits. At 300, 600 and 900 K its coefficient is under 100 μV/K in size, so the carriers' own conduction of heat would leave a poor thermoelectric.", "The remaining notes are on the crystal's structure and ground state.", "The crystal lies 48 meV per atom above another structure of this formula, one built by analogy with a form of TiPtGe, in space group F-43m."]}, "run_times": {"this_property": ["r²SCAN+SOC single point with band energies, 6 runs (12 atoms, 320 k-points): from 32 s (bands at 52 k-points) to 63 s (bands at 175 k-points) on 16 vCPUs (AMD EPYC), summing to 5.1 min.", "BoltzTraP2, band interpolation and Boltzmann transport (12 atoms, 16 bands, 692 irreducible k-points): 39 s on 4 vCPUs (AMD EPYC).", "BoltzTraP2, band interpolation and search for valleys (12 atoms, 16 bands, 692 irreducible k-points): 27 s on 4 vCPUs (AMD EPYC).", "Together these used 86 vCPU-minutes."]}}